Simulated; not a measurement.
{"material": "AlN with Zn on 4.17% of the cation sites and Si on 4.17% of the cation sites, stress-free", "series": ["AlN with 2 X on cation sites and 2 Si on cation sites, in a cell of 48 formula units, stress-free: the element X changes", "AlN with 2 Zn on cation sites and 2 X on cation sites, in a cell of 48 formula units, stress-free: the element X changes", "Wurtzites with 2 Zn on cation sites and 2 Si on cation sites, in a cell of 48 formula units, stress-free: the host changes", "AlN with n Zn on cation sites and n Si on cation sites, in a cell of 48 formula units, stress-free: the number n changes"], "method": "Plane-wave PAW DFT in our DFT code, with static nuclei, in a neutral periodic cell of 48 formula units, Al44Zn2Si2N48. Structures were searched with the learned potential PET-MAD, which also proposed the steps, and relaxed on r²SCAN+rVV10's forces at the k-point (¼, ¼, ¼). Values in r²SCAN, PBEsol and LDA are each relaxed again in that functional, on its own lattice, and HSE06's are single points on the r²SCAN+rVV10 structures. Energies, gaps and charges are taken on four k-points that include Γ, after a search for lower electronic states, which also tries spin in the main method, and in the others if the gap is narrow. A gap is between the last filled and the first empty level there, a defect's included. The smooth cutoff is centred at 570 eV, or 510 eV in HSE06. The cell's size and c/a are free, and it keeps its hexagonal or cubic shape. The cations are in one fixed quasi-random arrangement. Coordinations are Hoppe's effective ones, with their weighted bond lengths. The layered structure is the wurtzite's own cell, relaxed with each column's mean buckling held at zero, so it needn't be a minimum. Rock salt and zinc blende have a quasi-random arrangement of their own. Two cells' levels are lined up by the mean electrostatic potential at their N atoms. There is no vibrational, surface or interface energy.", "known_errors": ["The checks against measurements give mean differences, for r²SCAN+rVV10 unless another method is named. Our marks were set beforehand. A value's is in brackets, and changes between compositions or stresses have to be within 50% of their size, with 80% going the right way.", "The lattice constant a, against AlScN and GaScN films: 0.8% off on 13 values (mark 1%); the changes are 31% off; 9 of 9 go the right way. This met our marks.", "The ratio c/a, against AlScN, AlBN, GaScN and ZnMgO films: 0.9% off on 20 values (mark 1.5%); the changes are 33% off; 12 of 12 go the right way. This met our marks.", "The HSE06 gap, against AlScN, AlBN, AlYN and ZnMgO films: 12% off on 13 values (mark 10%); the changes are 39% off; 7 of 8 go the right way. This missed our marks.", "The dopant's share past which rock salt is lower than wurtzite, against where it first appears in films: 33% off on 4 values (mark 25%). This missed our marks. It's 49% against 35 to 40% in AlScN, 37% against 58% in ZnMgO, and 19% against 30% in AlCrN.", "Other dopants weren't checked, nor the effects of vacancies or strain.", "VASP's r²SCAN+rVV10 differs by 1% on 7 energies (of 339 meV per formula unit on average).", "In undoped crystals, on 33 energies (of 350 meV per formula unit on average), the differences from the RPA are 3% for r²SCAN+rVV10, 5% for r²SCAN, 9% for PBEsol, 6% for LDA and 4% for HSE06.", "A doped cell's stress-free phases are searched twice, the second time harder. So a lower form may remain.", "Another quasi-random arrangement of the dopants changed 36 energies between phases by 5% on average, and 27 meV per formula unit at most."], "energy_over_the_wurtzite_phase_meV_per_formula_unit": {"layered hexagonal (held flat)": {"r²SCAN+rVV10": 249.2, "r²SCAN": 259.2, "PBEsol": 214.2, "LDA": 212.2, "HSE06": 246.7, "methods_agree_on_the_sign": "yes"}, "rock salt": {"r²SCAN+rVV10": 361.6, "r²SCAN": 403.5, "PBEsol": 267.1, "LDA": 254.8, "HSE06": 352.0, "methods_agree_on_the_sign": "yes"}, "zinc blende": {"r²SCAN+rVV10": 49.9, "r²SCAN": 50.3, "PBEsol": 45.9, "LDA": 46.4, "HSE06": 54.7, "methods_agree_on_the_sign": "yes"}}, "lowest_of_these": {"r²SCAN+rVV10": "wurtzite", "r²SCAN": "wurtzite", "PBEsol": "wurtzite", "LDA": "wurtzite", "HSE06": "wurtzite"}, "changes": {"from": "AlN, stress-free", "the layered hexagonal (held flat) phase's energy over the wurtzite phase's, in meV per formula unit": {"r²SCAN+rVV10": 31.8, "r²SCAN": 31.8, "PBEsol": 29.5, "LDA": 31.0, "HSE06": 30.8, "methods_agree_on_the_sign": "yes"}, "the rock salt phase's energy over the wurtzite phase's, in meV per formula unit": {"r²SCAN+rVV10": 60.7, "r²SCAN": 61.3, "PBEsol": 58.4, "LDA": 60.8, "HSE06": 61.6, "methods_agree_on_the_sign": "yes"}, "the zinc blende phase's energy over the wurtzite phase's, in meV per formula unit": {"r²SCAN+rVV10": 2.0, "r²SCAN": 2.0, "PBEsol": 1.4, "LDA": 1.3, "HSE06": 2.4, "methods_agree_on_the_sign": "too close to tell"}, "the wurtzite phase's gap, in eV": {"r²SCAN+rVV10": -0.53, "r²SCAN": -0.53, "PBEsol": -0.44, "LDA": -0.47, "HSE06": -0.45, "methods_agree_on_the_sign": "yes"}, "the wurtzite phase's last filled and first empty levels, in eV": {"HSE06": [0.41, -0.04]}}, "phases": {"wurtzite": {"search": "PET-MAD relaxed 51 starts, of which 51 kept this phase, and r²SCAN+rVV10 refined 2.", "r²SCAN+rVV10": {"a_A": 3.101, "c_A": 4.98, "c_over_a": 1.606, "mean_u": 0.381, "least_and_most_buckling_of_a_column_A": [0.51, 0.67], "volume_per_cation_site_A3": 20.74, "by_element": {"Al": {"coordination": 4.0, "bond_A": 1.887, "bader_charge_e": 2.5}, "Zn": {"coordination": 4.0, "bond_A": 2.016, "bader_charge_e": 1.1}, "Si": {"coordination": 4.0, "bond_A": 1.774, "bader_charge_e": 3.15}, "N": {"coordination": 3.9, "bond_A": 1.884, "bader_charge_e": -2.47}}}, "r²SCAN": {"a_A": 3.105, "c_A": 4.987}, "PBEsol": {"a_A": 3.11, "c_A": 4.99}, "LDA": {"a_A": 3.085, "c_A": 4.952}, "gap_eV": {"r²SCAN+rVV10": 4.36, "r²SCAN": 4.37, "PBEsol": 3.67, "LDA": 3.95, "HSE06": 5.18}}, "layered hexagonal (held flat)": {"r²SCAN+rVV10": {"a_A": 3.286, "c_A": 4.155, "c_over_a": 1.265, "mean_u": 0.5, "least_and_most_buckling_of_a_column_A": [0.0, 0.0], "volume_per_cation_site_A3": 19.42, "by_element": {"Al": {"coordination": 4.6, "bond_A": 1.943, "bader_charge_e": 2.53}, "Zn": {"coordination": 4.7, "bond_A": 2.05, "bader_charge_e": 1.16}, "Si": {"coordination": 4.5, "bond_A": 1.84, "bader_charge_e": 3.16}, "N": {"coordination": 4.6, "bond_A": 1.94, "bader_charge_e": -2.5}}}, "r²SCAN": {"a_A": 3.289, "c_A": 4.162}, "PBEsol": {"a_A": 3.297, "c_A": 4.164}, "LDA": {"a_A": 3.272, "c_A": 4.123}, "gap_eV": {"r²SCAN+rVV10": 3.82, "r²SCAN": 3.84, "PBEsol": 3.14, "LDA": 3.35, "HSE06": 4.55}, "last_filled_and_first_empty_levels'_shifts_from_the_wurtzite_phase_eV": {"HSE06": [0.85, 0.22]}}, "rock salt": {"search": "PET-MAD relaxed 51 starts, of which 51 kept this phase, and r²SCAN+rVV10 refined 2.", "r²SCAN+rVV10": {"a_A": 4.04, "volume_per_cation_site_A3": 16.49, "by_element": {"Al": {"coordination": 6.0, "bond_A": 2.018, "bader_charge_e": 2.54}, "Si": {"coordination": 6.0, "bond_A": 1.938, "bader_charge_e": 3.15}, "Zn": {"coordination": 6.0, "bond_A": 2.115, "bader_charge_e": 1.22}, "N": {"coordination": 5.9, "bond_A": 2.016, "bader_charge_e": -2.52}}}, "r²SCAN": {"a_A": 4.045}, "PBEsol": {"a_A": 4.051}, "LDA": {"a_A": 4.017}, "gap_eV": {"r²SCAN+rVV10": 4.45, "r²SCAN": 4.45, "PBEsol": 3.59, "LDA": 3.7, "HSE06": 5.17}, "last_filled_and_first_empty_levels'_shifts_from_the_wurtzite_phase_eV": {"HSE06": [0.67, 0.66]}}, "zinc blende": {"search": "PET-MAD relaxed 51 starts, of which 51 kept this phase, and r²SCAN+rVV10 refined 2.", "r²SCAN+rVV10": {"a_A": 4.365, "volume_per_cation_site_A3": 20.79, "by_element": {"Al": {"coordination": 4.0, "bond_A": 1.888, "bader_charge_e": 2.49}, "Si": {"coordination": 4.0, "bond_A": 1.773, "bader_charge_e": 3.14}, "Zn": {"coordination": 4.0, "bond_A": 2.009, "bader_charge_e": 1.07}, "N": {"coordination": 3.9, "bond_A": 1.884, "bader_charge_e": -2.46}}}, "r²SCAN": {"a_A": 4.37}, "PBEsol": {"a_A": 4.375}, "LDA": {"a_A": 4.341}, "gap_eV": {"r²SCAN+rVV10": 2.6, "r²SCAN": 2.64, "PBEsol": 2.02, "LDA": 2.04, "HSE06": 3.31}, "last_filled_and_first_empty_levels'_shifts_from_the_wurtzite_phase_eV": {"HSE06": [0.7, -1.17]}}}, "r²SCAN+rVV10_structure_of_the_wurtzite_phase": {"cell_A": [[9.304, 0.0, 0.0], [0.0, 10.744, 0.0], [0.0, 0.0, 9.961]], "fractional_positions": {"Al": "0.9998 0.0002 0.9999; 0.1672 0.2504 0.9991; 0.9997 0.1668 0.2496; 0.1673 0.4161 0.2490; 0.0018 0.9998 0.4997; 0.1693 0.2490 0.5006; 0.0003 0.1669 0.7497; 0.1670 0.4162 0.7480; 0.0006 0.4996 0.9988; 0.1667 0.7498 0.9991; 0.0006 0.6652 0.2510; 0.1667 0.9168 0.2508; 0.9990 0.5005 0.5023; 0.1641 0.7501 0.5014; 0.9993 0.6664 0.7498; 0.1663 0.9171 0.7514; 0.3334 0.9997 0.9973; 0.5006 0.2508 0.0007; 0.3337 0.1663 0.2497; 0.4970 0.4178 0.2479; 0.4971 0.2488 0.5016; 0.3346 0.1654 0.7512; 0.3339 0.4996 0.0002; 0.5015 0.7483 0.9977; 0.3326 0.6645 0.2497; 0.5014 0.9177 0.2510; 0.5005 0.7504 0.4997; 0.3331 0.6674 0.7477; 0.4997 0.9167 0.7507; 0.6668 0.0002 0.9995; 0.8327 0.2498 0.9990; 0.6665 0.1671 0.2504; 0.8352 0.4168 0.2503; 0.6648 0.0000 0.5006; 0.8330 0.2490 0.5009; 0.6652 0.1662 0.7493; 0.8324 0.4170 0.7496; 0.6667 0.5011 0.9990; 0.8321 0.7499 0.9982; 0.8317 0.9186 0.2518; 0.6674 0.4999 0.5004; 0.8347 0.7523 0.4993; 0.6679 0.6666 0.7490; 0.8338 0.9174 0.7495", "Zn": "0.3330 0.0004 0.5034; 0.5021 0.4160 0.7517", "Si": "0.3320 0.5007 0.5013; 0.6669 0.6668 0.2515", "N": "0.9984 0.9993 0.1901; 0.1657 0.2507 0.1897; 0.0009 0.1684 0.4402; 0.1745 0.4228 0.4426; 0.0000 0.0006 0.6908; 0.1671 0.2502 0.6906; 0.0000 0.1670 0.9406; 0.1678 0.4177 0.9386; 0.0006 0.4998 0.1905; 0.1673 0.7485 0.1902; 0.9984 0.6649 0.4403; 0.1575 0.9098 0.4366; 0.0002 0.4995 0.6914; 0.1655 0.7501 0.6913; 0.9989 0.6667 0.9417; 0.1649 0.9155 0.9427; 0.3343 0.9982 0.1890; 0.5018 0.2516 0.1920; 0.3327 0.1765 0.4350; 0.4905 0.4241 0.4425; 0.3327 0.9983 0.7058; 0.4996 0.2410 0.6873; 0.3338 0.1679 0.9432; 0.5009 0.4181 0.9545; 0.3315 0.5007 0.1906; 0.5091 0.7431 0.1932; 0.3332 0.6577 0.4423; 0.5091 0.9099 0.4362; 0.3239 0.5052 0.6758; 0.5010 0.7489 0.6888; 0.3338 0.6660 0.9393; 0.5017 0.9142 0.9431; 0.6671 0.0006 0.1896; 0.8324 0.2515 0.1899; 0.6662 0.1680 0.4401; 0.8336 0.4159 0.4393; 0.6673 0.9986 0.6912; 0.8333 0.2501 0.6911; 0.6666 0.1664 0.9406; 0.8329 0.4173 0.9418; 0.6676 0.5103 0.1959; 0.8236 0.7453 0.1940; 0.6676 0.6661 0.4293; 0.8331 0.9179 0.4406; 0.6769 0.5063 0.6848; 0.8337 0.7511 0.6890; 0.6675 0.6666 0.9395; 0.8335 0.9158 0.9412"}}, "run_times": ["one phase's search with PET-MAD, and its r²SCAN+rVV10 relaxations in our DFT code (96 atoms): 133 s on 4 vCPUs (AMD EPYC).", "one phase's search with PET-MAD, and its r²SCAN+rVV10 relaxations in our DFT code, 5 runs (96 atoms): 103 to 184 s each on 8 vCPUs (AMD EPYC).", "one route's r²SCAN+rVV10 relaxations and elastic bands in our DFT code, with starts and steps from PET-MAD (96 atoms): 663 s on 8 vCPUs (AMD EPYC).", "r²SCAN+rVV10 single points in our DFT code, with a search for lower electronic states and Bader charges (96 atoms): 242 s on 16 vCPUs (AMD EPYC).", "the phases, bands and saddle relaxed again in r²SCAN, in our DFT code, with steps from PET-MAD (96 atoms): 368 s on 8 vCPUs (AMD EPYC).", "r²SCAN single points in our DFT code, with a search for lower electronic states (96 atoms): 50 s on 16 vCPUs (AMD EPYC).", "the phases, bands and saddle relaxed again in PBEsol, in our DFT code, with steps from PET-MAD (96 atoms): 376 s on 8 vCPUs (AMD EPYC).", "PBEsol single points in our DFT code, with a search for lower electronic states (96 atoms): 47 s on 16 vCPUs (AMD EPYC).", "the phases, bands and saddle relaxed again in LDA, in our DFT code, with steps from PET-MAD (96 atoms): 228 s on 8 vCPUs (AMD EPYC).", "LDA single points in our DFT code, with a search for lower electronic states (96 atoms): 40 s on 16 vCPUs (AMD EPYC).", "HSE06 single points in our DFT code, with a search for lower electronic states (96 atoms): 38 s on one H200."]}